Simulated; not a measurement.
{"formula": "Y2Ni2Pt5Zn", "space_group": "P4/mbm", "property": "electric field gradients and quadrupole couplings", "method": {"name": "r²SCAN", "program": "our DFT code", "known_error": "These runs use our DFT code's usual PAW data, as the ground state did."}, "notes": ["The gradients are for atoms at rest. Vzz is the tensor's principal value of largest size. A coupling is the size of eQVzz/h, for the isotope's tabulated quadrupole moment Q (Stone, IAEA, INDC(NDS)-0833, 2021). A site's number counts its element's sites in the structure's order.", "Spin–orbit coupling is left out, which can move the gradients at and beside Pt. In our tests it moved some heavy elements' by next to nothing, and Bi's in Bi₂Se₃ by over half.", "The gradients are those of the magnetic state, whose order, uneven filling of the orbitals or slight distortion can give a site a gradient or an asymmetry that the structure's symmetry forbids. Where it makes a site's atoms differ, the largest is given. An NQR line leaves out the hyperfine field of that order, which would split it."], "caution": "Some of these results are doubtful; see the notes after them.", "structure": {"cell": {"a": 9.136, "c": 3.901}, "sites": [["Y", "4g", 0.1751, 0.6751, 0], ["Ni", "4g", 0.3767, 0.8767, 0], ["Pt", "2c", 0, 0.5, 0.5], ["Pt", "8j", 0.0679, 0.2047, 0.5], ["Zn", "2a", 0, 0, 0]], "relaxed_in": "r²SCAN", "starting_structure": "a calculated one from the Alexandria database"}, "values": {"sites": {"Y": {"Vzz_1e21_V_per_m2": -3.72, "asymmetry": 0.68}, "Ni": {"Vzz_1e21_V_per_m2": 3.36, "asymmetry": 0.06, "isotope": "61Ni", "quadrupole_coupling_size_MHz": 13.1, "highest_NQR_line_MHz": 6.58}, "Pt1": {"Vzz_1e21_V_per_m2": -21.5, "asymmetry": 0.44, "Vzz_axis": "at right angles to c"}, "Pt2": {"Vzz_1e21_V_per_m2": -14.1, "asymmetry": 0.48, "Vzz_axis": "at right angles to c"}, "Zn": {"Vzz_1e21_V_per_m2": -3.84, "asymmetry": 0.0, "isotope": "67Zn", "quadrupole_coupling_size_MHz": 11.3, "highest_NQR_line_MHz": 3.4}}}, "ground_state": {"method": "r²SCAN", "program": "our DFT code", "energy_above_hull_meV_per_atom": 37, "magnetic_order": "ferromagnetic"}, "notes_on_the_results": {"notes": ["By Löwdin's projections in our DFT code, Pt1's d orbitals hold 9.00 electrons, and dxy + dx²−y² − (dxz + dyz)/2 − dz² is +0.08, with z along the axis of Vzz; Pt2's d orbitals hold 9.10 electrons, and dxy + dx²−y² − (dxz + dyz)/2 − dz² is +0.07, with z along the axis of Vzz. These counts move charge from anions to cations, so they compare only between sites with like neighbours, and to about 0.03 electron. A positive imbalance makes Vzz more positive, but uneven p orbitals, which aren't counted, often outweigh it.", "The gradient at Pt1 and Pt2 is what is left of large parts that cancel.", "The gradient at Ni is less sure than the known error says. In our repeats of gradients over 0.3 × 10²¹ V/m² that passed our other checks, our DFT code's and VASP's sizes differed by over a quarter at 17 of 48 sites of Ni, against 4% of the sites of most other elements.", "At Y, Ni and Zn, a coarser mesh of k-points may change the gradient by up to a quarter, or by 0.04 × 10²¹ V/m² where it is small.", "We haven't compared a gradient at Pt1 and Pt2 with measurement, so the known error doesn't cover it.", "The remaining notes are on the crystal's structure and ground state.", "DFT often gives a metal weak moments that the real one lacks, so this one's may not be real."]}, "run_times": {"this_property": ["Our DFT code, r²SCAN single point with electric field gradients (20 atoms, 550 k-points, spin-polarised): 54 s on 16 vCPUs (AMD EPYC).", "Our DFT code, r²SCAN single point with electric field gradients on a coarser k-mesh as a check (20 atoms, 256 k-points, spin-polarised): 2.6 min on 4 vCPUs (Intel Xeon).", "Our DFT code, r²SCAN single point (20 atoms, 256 k-points, spin-polarised): 2.2 min on 16 vCPUs (Intel Xeon).", "Together these used 61 vCPU-minutes."]}}